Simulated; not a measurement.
{"formula": "SnF2", "space_group": "C2/c", "property": "band gap under pressure", "method": {"name": "r²SCAN, from cells of slightly less and more volume with the shape and atoms relaxed, at 0 K", "program": "dft", "known_error": "In our tests of r²SCAN on nine mostly stiff crystals without moments, the gap's dE/d ln V was on average 1.0 eV from the measured one and its dE/dP 7 meV per GPa, though a soft crystal's error per GPa can be many times that."}, "notes": ["The slopes leave out spin–orbit coupling, which can change them.", "The remaining notes are on the crystal's structure and ground state.", "The gap of a halide in r²SCAN is typically 25 to 35% too narrow, by our tests."], "values": {"gap_slope_with_pressure_meV_per_GPa": -61.5, "gap_slope_with_log_volume_eV": 1.03, "least_direct_gap_slope_with_log_volume_eV": 1.03, "hydrostatic_bulk_modulus_GPa": 16.8}, "measured": ["Measured: bulk modulus 17.19 GPa (monoclinic, single crystal, 293 K, adiabatic, Hill average of single-crystal constants, ultrasonic pulse)."], "structure": {"cell": {"a": 13.313, "b": 4.889, "c": 13.771, "beta": 109.55}, "sites": [["Sn", "8f", 0.1178, 0.0292, 0.1859], ["Sn", "8f", 0.1273, 0.489, 0.9415], ["F", "8f", 0.0278, 0.3172, 0.5814], ["F", "8f", 0.1144, 0.2147, 0.8196], ["F", "8f", 0.1784, 0.1588, 0.0424], ["F", "8f", 0.2376, 0.2447, 0.6932]], "relaxed_in": "r²SCAN", "starting_structure": "a measured one from the Crystallography Open Database"}, "ground_state": {"method": "r²SCAN", "program": "dft", "energy_above_hull_meV_per_atom": 0, "band_gap_eV": 3.4, "band_gap_with_spin_orbit_eV": 3.38, "magnetic_order": "none"}, "notes_on_the_results": {"notes": ["With 2% less and more volume (steps of 0.02 in ln V), and the shape and atoms relaxed, the pressure changes by +0.36 and −0.31 GPa, which is a bulk modulus of 16.8 GPa. Each 1% of volume changes a by 0.27%, b by 0.61% and c by 0.18%, and the angles too.", "The r²SCAN gap changes by −22 meV when squeezed and by +20 meV when stretched, so dE/d ln V is 1.03 eV and dE/dP is −61.5 meV per GPa.", "The gap stays direct, so the least direct gap has nearly the same slope."]}, "run_times": {"this_property": ["r²SCAN relaxation in a fixed cell, 9 runs (24 atoms, 120 k-points): from 14 s (1 step) to 41 s (5 steps) on 16 vCPUs (AMD EPYC), summing to 4.2 min.", "r²SCAN single point with band energies, 3 runs (24 atoms, bands at 26 k-points): from 8 s to 10 s (both of those: 25 k-points) on 16 vCPUs (AMD EPYC), summing to 28 s.", "Together these used 75 vCPU-minutes."]}}